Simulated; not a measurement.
{"formula": "BaHfF6", "space_group": "Cmme", "property": "point defect", "of": {"defect": "interstitial Hf"}, "method": {"name": "r²SCAN supercell at one k-point, searched from several starting structures in PBEsol, corrected for its size, and set against HSE06's band edges", "program": "VASP 6.6.1, with our DFT code for the band edges and the permittivity, and pydefect 0.10.1 for the correction"}, "notes": ["Charges from +4 to −4 were calculated, in a supercell of 96 atoms whose images lie 10.9 Å apart. There, at one mean-value k-point, away from Γ, VASP relaxed 27 defect structures with PBEsol, and then, with r²SCAN, the best at each charge that the defect held. A relaxation stops, often at its first step in the second functional, once it is predicted to gain under 4 meV more in the first or 8 meV in the second, and that gain is counted. One that runs out of steps may have up to 50 meV left. The size correction (after Kumagai and Oba) uses a static permittivity of 8.2 to 13.3 by axis.", "The remaining notes are on the crystal's structure and ground state.", "The gap of a halide in r²SCAN is typically 25 to 35% too narrow, by our tests.", "With spin–orbit coupling a gap in r²SCAN is usually too narrow, so it needn't be nearer the real one than the gap without."], "caution": "Some of these results are doubtful; see the notes after them.", "structure": {"cell": {"a": 7.578, "b": 11.487, "c": 5.459}, "sites": [["Ba", "4g", 0, 0.25, 0.4375], ["Hf", "4a", 0.25, 0, 0], ["F", "8m", 0, 0.0656, 0.1571], ["F", "16o", 0.1922, 0.1259, 0.7525]], "relaxed_in": "r²SCAN", "starting_structure": "a calculated one from the Materials Project"}, "values": {"host_band_gap_eV": 9.53, "stable_charges": [4, 3, 2, 1], "further_charges_may_be_stable": true, "transition_levels": [{"charges": "+4/+3", "above_valence_band_eV": 5.62, "below_conduction_band_eV": 3.91}, {"charges": "+3/+2", "above_valence_band_eV": 6.6, "below_conduction_band_eV": 2.93}, {"charges": "+2/+1", "above_valence_band_eV": 7.13, "below_conduction_band_eV": 2.4}], "formation_energy_with_fermi_level_at_valence_band_top_eV": {"+4": -21.75, "+3": -16.13, "+2": -9.53, "+1": -2.41}, "formation_energy_with_fermi_level_in_mid_gap_eV": -2.7, "growth_for_these_energies": {"favours_the_defect": "most", "chemical_potentials_from_elements_at_0_K_eV": {"Hf": 0.0}, "in_equilibrium_with": ["elemental Hf"]}, "opposite_growth": {"chemical_potentials_from_elements_at_0_K_eV": {"Hf": -16.02}, "in_equilibrium_with": ["F₂ gas at 1000 K and 1 bar", "solid HfF₄ (structure by analogy)"], "adds_to_formation_energy_eV": 16.02}, "unpaired_electrons": {"+4": 0, "+3": 1, "+2": 0, "+1": 1}, "capture_of_a_carrier": {"charge_before": 3, "captures": "hole", "zero_phonon_line_eV": 5.62, "relaxation_energy_eV": 1.82, "mean_phonon_energy_meV": 49, "huang_rhys_factor": 37.1, "classical_barrier_to_nonradiative_capture_eV": 1.98, "emission_peak_if_radiative_eV": 3.8, "emission_width_at_300_K_eV": 0.82}}, "ground_state": {"method": "r²SCAN", "program": "our DFT code", "energy_above_hull_meV_per_atom": 9, "magnetic_order": "none"}, "notes_on_the_results": {"notes": ["Aligned by the mean electrostatic potential, HSE06's valence-band top lies 1.04 eV below r²SCAN's, and its conduction-band bottom 0.51 eV above r²SCAN's, whose gap is 7.98 eV with the supercell's settings. These values leave out spin–orbit coupling, which narrows the ground state's gap by 0.13 eV. Unless it is said below, a deep level stays put while those edges move, so its depth changes by that edge's shift.", "At a charge of +4, it has 8 F at 2.02 to 2.18 Å, and 8 F atoms have moved 0.6 to 0.7 Å off their sites. At a charge of +3, with one unpaired electron and 82% of the atoms' spin on one Hf, it has 8 F at 2.13 to 2.24 Å. At a charge of +2, it has 4 F at 2.00 Å, and one Ba atom has moved 1.7 Å away from it. At a charge of +1, with one unpaired electron and 76% of the atoms' spin on one Hf, it has 4 F at 2.07 Å, and one Ba atom has moved 1.7 Å away from it. At a charge of −1, with one unpaired electron and 48% of the atoms' spin on one Hf, it has 4 F at 2.08 to 2.12 Å, and one Ba atom has moved 1.7 Å away from it.", "At a charge of +3 the defect can capture a hole from the valence-band top, which frees 5.62 eV. The atoms then move, by 5.7 amu^½ Å in mass-weighted distance, and give 1.82 eV to phonons, so the emission peaks at 3.80 eV. Of that relaxation, 0.66 eV is the correction for the cell's size, mostly for the ions' polarisation beyond it. The motion and its forces are only those within the cell. By the forces that set off that motion, the phonons' mean energy is 49 meV, and so the Huang–Rhys factor is 37. That makes the band 0.70 eV wide at half its height in the cold, and 0.82 eV at 300 K. The two states' parabolas cross 2.0 eV up, which is the classical barrier to capture without light. Any error in HSE06's gap passes into these energies. Stiff modes rule the phonons' mean energy, so the Huang–Rhys factor is a lower bound. This isn't the light of a transition within Hf's own d or f shells, which wasn't calculated. The hole is taken from its band's edge, though by this method it first traps itself in this crystal, by 2.17 eV, which would lower the zero-phonon line by as much. In our tests in GaN, this method's emission peaks were 0.15 to 0.9 eV too low.", "At a charge of −2 at least one starting structure didn't settle, or rearranged the whole cell, and is left out. Where Hf has a partly filled d or f shell, its levels are less sure, since r²SCAN misplaces such a shell.", "At a charge of −1, but for the move of the conduction-band bottom to HSE06's, electrons are bound hardly more deeply than in the perfect crystal, if at all, and may lie on the host. So that charge isn't counted. Whether a charge more negative than +1 is stable isn't known, since that turns on an energy that this method can't give.", "These numbers aren't settled, and are only for information. With the Fermi level at the valence-band top, the formation energy came out at 5.71 eV at a charge of 0, 13.43 eV at −1, 22.48 eV at −2, 31.33 eV at −3 and 42.53 eV at −4. Counted from the valence-band top, the runs put the level (+1/−1) at 7.92 eV and the level (−1/−3) at 8.95 eV.", "F₂ is taken as no richer than at 1000 K and 1 bar, and all else is at 0 K. With the Fermi level less than 5.44 eV above the valence-band top its energy is below zero, so it would form until it had pushed the Fermi level back.", "The size correction reaches 3.2 eV, so the energy at a charge of +4 and +3 is less sure. Each charge's spin was chosen at a k-point that splits degenerate levels, and in PBEsol unless another came close there, so a higher one may be the true one. Only its likeliest places were calculated, so a lower one may have been missed. Only the nearest neighbours are listed, so longer bonds may be left out. HSE06 often makes so wide a gap too narrow, by a few tenths of an eV or, in the widest, by over 2 eV, so levels may lie further from one edge or both than is given, and one just inside the true gap may be missed. The edges' error also passes into the formation energies of charged states, and of those with a shallow or localised carrier.", "The remaining notes are on the crystal's structure and ground state.", "The crystal lies 9 meV per atom above another structure of this formula, one built by analogy with a form of BaZrF₆, in space group P2_1/c."], "on_the_method": {"known_error": "This sort of defect wasn't checked systematically, but donors' levels deeper than 0.1 eV were 0.4 eV from measured ones on average, and anion vacancies' 0.6 eV; formation energies were 0.5 eV off for Schottky and Frenkel pairs, nearly all in halides, and a like calculation of neutral oxygen vacancies was 0.8 eV off."}}, "run_times": {"this_property": ["Our DFT code, r²SCAN single point (16 atoms, 48 k-points): 10 s on 4 vCPUs (AMD EPYC).", "Our DFT code, HSE06 single point with band energies (16 atoms, 36 k-points, bands at 4 k-points): 68 s on 16 vCPUs (AMD EPYC).", "Our DFT code, r²SCAN single point with band energies (16 atoms, 90 k-points, bands at 4 k-points): 14 s on 4 vCPUs (AMD EPYC).", "Our DFT code, r²SCAN DFPT Γ-point phonons, permittivity and Born charges with their ground state (16 atoms, 48 k-points, further k-points of its own for the field's response): 31 s on 16 vCPUs (AMD EPYC).", "pydefect, finite-size charge corrections, 34 runs: 2 to 4 s each on 4 vCPUs, summing to 91 s.", "Its runs, timed or not, include those on the perfect crystal, and any on an element, but not those behind its hull of competing phases."]}}